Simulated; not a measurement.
{"formula": "YNiSn", "space_group": "P-62m", "property": "Mössbauer parameters", "of": {"nucleus": "119Sn"}, "method": {"name": "r²SCAN", "program": "dft", "known_error": "In our tests its isomer shifts missed 27 measured ones by 0.12 mm/s on average, and its splittings were typically a quarter off, and too large for tin(II)."}, "notes": ["The parameters are for atoms at rest. Velocities are for the γ ray of 23.87 keV. The splitting has the sign of eQVzz, for the excited level's tabulated quadrupole moment Q of −132 mb (Stone, IAEA, INDC(NDS)-0833, 2021).", "The isomer shift is against CaSnO₃ or SnO₂, from the density at the nucleus by a straight line that is fitted to the measured shifts of 27 sites. How well it ranks similar crystals hasn't been tested.", "Spin–orbit coupling is left out, which can move the gradients at and beside Sn. In our tests it moved some heavy elements' by next to nothing, and Bi's in Bi₂Se₃ by over half."], "values": {"sites": {"Sn": {"isomer_shift_mm_per_s": 1.66, "quadrupole_splitting_mm_per_s": -0.76, "Vzz_1e21_V_per_m2": 8.82, "asymmetry": 0.45, "Vzz_axis": "at right angles to c"}}}, "structure": {"cell": {"a": 7.243, "c": 3.93}, "sites": [["Y", "3f", 0.4078, 0, 0], ["Ni", "1a", 0, 0, 0], ["Ni", "2d", "1/3", "2/3", 0.5], ["Sn", "3g", 0.7442, 0, 0.5]], "relaxed_in": "r²SCAN", "starting_structure": "a calculated one from the Materials Cloud three-dimensional crystals database, as copied in the data set Massive Atomic Diversity"}, "ground_state": {"method": "r²SCAN", "program": "dft", "energy_above_hull_meV_per_atom": 25, "magnetic_order": "none"}, "notes_on_the_results": {"notes": ["By Löwdin's projections, Sn's valence shell holds 1.34 s and 3.12 p electrons, of which the p orbital along the axis of Vzz holds 0.95 electrons, and the two across it 1.08 each on average. These counts move charge from anions to cations, so they compare only between sites with like neighbours, and to about 0.03 electron. In our tests an imbalance of under 0.2 electron followed the gradient poorly. In a few test crystals an s electron was worth about +3.6 mm/s of shift, and a p electron −0.4.", "The remaining notes are on the crystal's structure and ground state.", "The crystal lies 25 meV per atom above another structure of this formula, a measured one (COD 1523634) in space group Pnma."]}, "run_times": {"this_property": ["r²SCAN single point with electric field gradients (9 atoms, 3,024 k-points): 25 s on 16 vCPUs (AMD EPYC).", "r²SCAN single point with electric field gradients (9 atoms, 1,296 k-points): 27 s on 4 vCPUs (AMD EPYC).", "r²SCAN single point (9 atoms, 637 k-points): 29 s on 4 vCPUs (AMD EPYC).", "Together these used 10 vCPU-minutes."]}}